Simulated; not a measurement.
{"series": "The Σ13 (320)[001] symmetric tilt boundary in rock salt crystals", "what_changes": "the crystal", "about": "These values are gathered from the members' own records, and the series may have further members that aren't given here. A pair of members is compared in the methods that have both. The methods disagree on it if two put it in opposite orders, each by more than any stated margin, and it's otherwise too close to tell if one is within that margin. Signs are counted likewise. A percentage is null where the mean size is within the margin. Agreement between methods doesn't show that they're right.", "quantities": [{"quantity": "the boundary's energy, in J/m²", "methods_and_checks": [{"for": ["HfN", "TaC", "TiC", "TiN", "ZrN"], "about": "DFT at 0 K in the DFT code, on the lowest form that a search with potentials found, but for any that was set aside. r²SCAN relaxed it, and PBEsol and RPBE are single points, scaled to their own bulk volumes. The boundary has the crystal's own composition. The parted faces keep the boundary's repeat, with no larger reconstruction, and may keep part of the boundary. A larger repeat or a further search may find a weaker cut. Our energies of conducting compounds' boundaries have no lab check, as we found no usable measurement."}, {"for": ["MgO"], "about": "DFT at 0 K in the DFT code, on the lowest form that a search with potentials found, but for any that was set aside. r²SCAN relaxed it, and HSE06 and PBEsol are single points, scaled to their own bulk volumes. The boundary has the crystal's own composition. The parted faces keep the boundary's repeat, with no larger reconstruction, and may keep part of the boundary. A larger repeat or a further search may find a weaker cut. Too few measurements could be compared to pass or fail our energies of oxides' boundaries. The mean error of r²SCAN was 0.83 J/m² for 2 loosely measured polycrystals, MgO and Al₂O₃ (45% of their size). Two or three ordered boundaries stood for each."}], "members": [{"member": "HfN", "note": "With all its atoms free, the cleaved cell's thin grains or its second boundary changed, and r²SCAN's work of separation was 2.53 J/m². So the half of it around that boundary was held, which can leave the work a few per cent high.", "r²SCAN": 1.913, "PBEsol": 2.136, "RPBE": 1.705}, {"member": "MgO", "r²SCAN": 1.803, "HSE06": 1.755, "PBEsol": 1.697}, {"member": "TaC", "r²SCAN": 2.138, "PBEsol": 2.348, "RPBE": 1.973}, {"member": "TiC", "r²SCAN": 2.464, "PBEsol": 2.412, "RPBE": 2.184}, {"member": "TiN", "r²SCAN": 2.097, "PBEsol": 2.161, "RPBE": 1.764}, {"member": "ZrN", "r²SCAN": 2.019, "PBEsol": 2.162, "RPBE": 1.817}], "agreement": {"margin": 0.02, "all methods": {"on_each_member's_sign": {"agree": 6, "disagree": 0}, "on_each_pair's_order": {"agree": 14, "disagree": 1}}, "PBEsol against r²SCAN": {"on_each_member's_sign": {"agree": 6, "disagree": 0}, "on_each_pair's_order": {"agree": 14, "disagree": 0, "too_close_to_tell": 1}, "mean_difference": 0.0803, "mean_absolute_difference_as_percent_of_the_mean_size": 6.4, "mean_absolute_difference_in_changes_between_members_as_percent_of_their_mean_size": 61.9}, "RPBE against r²SCAN": {"on_each_member's_sign": {"agree": 5, "disagree": 0}, "on_each_pair's_order": {"agree": 9, "disagree": 1}, "mean_difference": -0.238, "mean_absolute_difference_as_percent_of_the_mean_size": 11.2, "mean_absolute_difference_in_changes_between_members_as_percent_of_their_mean_size": 33.9}}}, {"quantity": "the work of separation, in J/m²", "methods_and_checks": [{"for": ["HfN", "TaC", "TiC", "TiN", "ZrN"], "about": "DFT at 0 K in the DFT code, on the lowest form that a search with potentials found, but for any that was set aside. r²SCAN relaxed it, and PBEsol and RPBE are single points, scaled to their own bulk volumes. The boundary has the crystal's own composition. The parted faces keep the boundary's repeat, with no larger reconstruction, and may keep part of the boundary. A larger repeat or a further search may find a weaker cut. Our energies of conducting compounds' boundaries have no lab check, as we found no usable measurement."}, {"for": ["MgO"], "about": "DFT at 0 K in the DFT code, on the lowest form that a search with potentials found, but for any that was set aside. r²SCAN relaxed it, and HSE06 and PBEsol are single points, scaled to their own bulk volumes. The boundary has the crystal's own composition. The parted faces keep the boundary's repeat, with no larger reconstruction, and may keep part of the boundary. A larger repeat or a further search may find a weaker cut. Too few measurements could be compared to pass or fail our energies of oxides' boundaries. The mean error of r²SCAN was 0.83 J/m² for 2 loosely measured polycrystals, MgO and Al₂O₃ (45% of their size). Two or three ordered boundaries stood for each."}], "members": [{"member": "HfN", "note": "With all its atoms free, the cleaved cell's thin grains or its second boundary changed, and r²SCAN's work of separation was 2.53 J/m². So the half of it around that boundary was held, which can leave the work a few per cent high.", "r²SCAN": 2.55, "PBEsol": 2.63, "RPBE": 1.83}, {"member": "MgO", "r²SCAN": 1.6, "HSE06": 1.38, "PBEsol": 1.49}, {"member": "TaC", "r²SCAN": 2.62, "PBEsol": 2.87, "RPBE": 1.99}, {"member": "TiC", "r²SCAN": 2.97, "PBEsol": 3.34, "RPBE": 2.28}, {"member": "TiN", "r²SCAN": 2.26, "PBEsol": 2.27, "RPBE": 1.41}, {"member": "ZrN", "r²SCAN": 2.34, "PBEsol": 2.47, "RPBE": 1.65}], "agreement": {"margin": 0.04, "all methods": {"on_each_member's_sign": {"agree": 6, "disagree": 0}, "on_each_pair's_order": {"agree": 15, "disagree": 0}}, "PBEsol against r²SCAN": {"on_each_member's_sign": {"agree": 6, "disagree": 0}, "on_each_pair's_order": {"agree": 15, "disagree": 0}, "mean_difference": 0.122, "mean_absolute_difference_as_percent_of_the_mean_size": 6.6, "mean_absolute_difference_in_changes_between_members_as_percent_of_their_mean_size": 38.9}, "RPBE against r²SCAN": {"on_each_member's_sign": {"agree": 5, "disagree": 0}, "on_each_pair's_order": {"agree": 10, "disagree": 0}, "mean_difference": -0.716, "mean_absolute_difference_as_percent_of_the_mean_size": 28.1, "mean_absolute_difference_in_changes_between_members_as_percent_of_their_mean_size": 27.6}}}, {"quantity": "the excess volume, in Å³/Å²", "methods_and_checks": [{"for": ["HfN", "TaC", "TiC", "TiN", "ZrN"], "about": "DFT at 0 K in the DFT code, on the lowest form that a search with potentials found, but for any that was set aside. r²SCAN relaxed it, and PBEsol and RPBE are single points, scaled to their own bulk volumes. The boundary has the crystal's own composition. The parted faces keep the boundary's repeat, with no larger reconstruction, and may keep part of the boundary. A larger repeat or a further search may find a weaker cut. Our energies of conducting compounds' boundaries have no lab check, as we found no usable measurement."}, {"for": ["MgO"], "about": "DFT at 0 K in the DFT code, on the lowest form that a search with potentials found, but for any that was set aside. r²SCAN relaxed it, and HSE06 and PBEsol are single points, scaled to their own bulk volumes. The boundary has the crystal's own composition. The parted faces keep the boundary's repeat, with no larger reconstruction, and may keep part of the boundary. A larger repeat or a further search may find a weaker cut. Too few measurements could be compared to pass or fail our energies of oxides' boundaries. The mean error of r²SCAN was 0.83 J/m² for 2 loosely measured polycrystals, MgO and Al₂O₃ (45% of their size). Two or three ordered boundaries stood for each."}], "members": [{"member": "HfN", "note": "With all its atoms free, the cleaved cell's thin grains or its second boundary changed, and r²SCAN's work of separation was 2.53 J/m². So the half of it around that boundary was held, which can leave the work a few per cent high.", "r²SCAN": 0.48}, {"member": "MgO", "r²SCAN": 0.51}, {"member": "TaC", "r²SCAN": 0.52}, {"member": "TiC", "r²SCAN": 0.14}, {"member": "TiN", "r²SCAN": 0.46}, {"member": "ZrN", "r²SCAN": 0.4}]}]}